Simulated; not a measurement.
{"formula": "AuSiTe", "space_group": "Pnma", "property": "orbital make-up of the electronic states", "method": {"name": "r²SCAN+rVV10, with Löwdin's projections of the states", "program": "our DFT code", "known_error": "In our tests on 61 crystals, our DFT code and VASP agreed within 0.05 eV on a centre and 1 point on a share nine times in ten, but another choice of orbitals often changes a share by 10 to 60% of itself, and typically moves a centre by 0.1 eV, or by 0.3 for an early metal's d and 0.7 for a metal's p."}, "notes": ["Our DFT code projects the states on free atoms' orbitals, made orthogonal by Löwdin's method, and our own script averages over energy, so counts and shares are approximate.", "A shell's centre is the mean energy of the middle 80% of its filled states, over all its element's atoms, and its marks are the means around their 10% and 90% points. Its count includes its share of the bonds, so a formally empty shell has one too.", "Energies are from the Fermi level, and states are counted down to −12 eV, or −17 for Si 3p, Te 5s and Te 5p. A shell may have gaps between its marks, so its centre is a mean and needn't be a level. Weight in a distant band can pull a mark far out, and the centre too.", "Densities of states are of both spins, and are converged to about 5%, except beside narrow peaks and in dips. Those at the Fermi level are averaged over about 0.1 eV, so beside a steep edge they take in its tail.", "The rest of the states lies in shells that aren't named, such as most elements' outer s, or in no orbital, as between the atoms. Most metals' empty p shells aren't projected on, so their neighbours' counts and shares take in part of that weight.", "These states are calculated without spin–orbit coupling, which would split Au 5d and Te 5p."], "structure": {"cell": {"a": 6.353, "b": 4.106, "c": 11.929}, "sites": [["Au", "4c", 0.0594, 0.25, 0.0684], ["Si", "4c", 0.3338, 0.25, 0.655], ["Te", "4c", 0.4348, 0.25, 0.8593]], "relaxed_in": "r²SCAN+rVV10", "starting_structure": "a calculated one from the Open Quantum Materials Database"}, "values": {"filled_shells": {"Au 5d": {"electrons_per_atom": 9.6, "centre_eV": -4.52, "lower_mark_eV": -6.4, "upper_mark_eV": -3.0}, "Si 3p": {"electrons_per_atom": 2.7, "centre_eV": -3.96, "lower_mark_eV": null, "upper_mark_eV": -1.0}, "Te 5s": {"electrons_per_atom": 1.8, "centre_eV": -11.19, "lower_mark_eV": -12.6, "upper_mark_eV": -5.5}, "Te 5p": {"electrons_per_atom": 4.2, "centre_eV": -2.76, "lower_mark_eV": -6.3, "upper_mark_eV": -0.7}}, "states_at_the_fermi_level_per_eV_per_atom": 0.19, "mean_states_per_eV_per_atom_in_ranges_from_the_fermi_level": {"−1.5 to 0 eV": 0.47, "−0.3 to 0 eV": 0.25, "0 to 0.3 eV": 0.15, "0 to 1.5 eV": 0.21}, "shares_at_the_fermi_level_percent": {"Te 5p": 45, "Si 3p": 32, "Au 5d": 7, "the rest": 15}, "states_at_the_fermi_level_per_eV_per_atom_of_its_element": {"Au 5d": 0.039, "Si 3p": 0.18, "Te 5s": 0.003, "Te 5p": 0.25}}, "ground_state": {"method": "r²SCAN+rVV10", "program": "our DFT code", "energy_above_hull_meV_per_atom": 73, "magnetic_order": "none"}, "notes_on_the_results": {"notes": ["Part of Si 3p lies far down, among the s bands, which pull its lower mark down to −9.3 eV, so that isn't given as a value.", "Within 1.5 eV of the Fermi level the density of states, per eV and atom and averaged over about 0.1 eV, is highest (0.71) at −1.10 eV. Within 1.5 eV of the Fermi level it is lowest (0.15) at +0.25 eV."]}, "run_times": {"this_property": ["Our DFT code, r²SCAN+rVV10 single point with density of states (12 atoms, 162 k-points, 1,056-point k-mesh for the density of states): 42 s on 16 vCPUs (AMD EPYC)."]}}